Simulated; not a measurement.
{"formula": "NaInTe2", "space_group": "I4/mcm", "property": "the band gap in LAK, TASK, mTASK or HLE17, semilocal stand-ins for a hybrid", "method": {"name": "a meta-GGA made for gaps, starting from the crystal as relaxed in r²SCAN+rVV10", "program": "VASP 6.6.1", "settings": {"functional": "HLE17"}, "run_in": "HLE17", "in_general": "Each meta-GGA is self-consistent on the ground state's structure and magnetic order, without spin–orbit coupling. Against measured gaps, our mean signed errors for s–p semiconductors and for insulators over 4.5 eV were: TASK +0.1 and −0.5 eV, mTASK +0.4 and +0.5, LAK −0.2 and −2.4, HLE17 −0.3 and −1.7, and r²SCAN −0.6 and −2.5. All were low for oxides with empty d shells, and TASK averaged −0.7 in oxides and fluorides. VASP gives the levels, and our own scripts find the band edges. Any check in GPAW calls Libxc through a wrapper of our own for LAK and HLE17, and makes some of its PAW files afresh.", "caveats": ["HLE17's authors scaled its exchange and correlation empirically, partly to match semiconductors' measured band gaps, and this crystal may have been among those used."]}, "structure": {"cell": {"a": 8.279, "c": 7.198}, "sites": [["Na", "4a", 0, 0, 0.25], ["In", "4b", 0, 0.5, 0.25], ["Te", "8h", 0.1855, 0.6855, 0]], "relaxed_in": "r²SCAN+rVV10", "starting_structure": "a measured one from the Crystallography Open Database"}, "values": {"band_gap_in_HLE17_in_eV": 1.02, "excess_of_the_least_direct_gap_over_the_band_gap_in_HLE17_in_eV": 0.12}, "notes_on_the_results": {"notes": ["Band gap in HLE17, by VASP, on the structure that r²SCAN+rVV10 gave: 1.02 eV, indirect, from a point near k = (0.17, 0.17, 0) to the zone-boundary point k = (1, 0, 0). The least direct gap is 1.14 eV, at the zone-boundary point k = (1, 0, 0). Here k is in the reciprocal axes of the conventional cell.", "Band gap in r²SCAN+rVV10 itself, by our DFT code in the ground state: 0.96 eV, indirect, from a point near k = (0.19, 0.19, 0) to the zone-boundary point k = (1, 0, 0)."]}, "run_times": {"this_calculation": ["VASP, HLE17 ground state and band-edge search (8 atoms, 72 k-points): 2.8 min on 16 vCPUs (AMD EPYC)."]}}